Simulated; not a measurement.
{"material": "amorphous Mg₀.₅Sr₀.₅O₀.₆₁N₀.₂₆ on GaN", "family": "amorphous insulators on GaN and silicon carbide", "design": {"channel": "GaN", "host": "Mg", "guest": "Sr", "share": 0.5, "nitrogen": 0.3}, "what": "band alignment of amorphous Mg₀.₅Sr₀.₅O₀.₆₁N₀.₂₆ on GaN(0001)", "method": "The line-up is the mean of 10 stacks in r²SCAN, and the insulator's edges are the median of 4 vibrating cells in dielectric-dependent PBE0. All were quenched with the learned potential PET-MAD. The channel's edges are HSE06's, with spin–orbit coupling. The code is our DFT code, but for the channel's lattice and spin–orbit shift and the permittivity, which are VASP's. The interfaces are abrupt, with no interlayer. A stack has a gap if r²SCAN gives it over 0.3 eV at its one k-point. The others are averaged in, and the barriers are unsound if they are the majority. VASP is version 6.6.1, in our patched build r9 for the channel, and its unpatched build for the permittivity. Stacks and cells of the glass are tested by their structures, with limits of our own, and those that fail are left out of the means. A stack fails if no chain of bonds leads through its insulator, if it holds a molecule of N₂, or if it partly crystallised. A cell of the glass fails for either of the last two reasons, and also counts as partly crystallised if neighbouring cations' bond-order vectors q₆ overlap by over 0.5 on average. One with a bond between two anions is also run in r²SCAN on 2×2×2 k-points, and fails unless it has a gap of at least 0.5 eV there. Any that fail several tests are counted under only one. The method's own check against measurements was made without these tests. In 4 of the 10 stacks that count, the film has a bond between two anions. The optical permittivity is from r²SCAN in VASP.", "check_against_measurements": {"summary": "Barriers for holes were compared with 18 photoemission values from three groups, mostly of simple oxides on GaN. A change of insulator within one group's values was 0.63 eV off, against 1.03 eV for predicting no change, but among the metal oxides alone it was hardly better than predicting no change. Barriers for electrons failed the same check (1.6 eV off, no better than no change), and oxynitrides, the interface's own dipole and the other properties are unchecked.", "properties": {"barrier for holes": {"bar": "missed, with an error in a change of 0.63 eV, where 0.5 was allowed and predicting no change gives 1.03", "least_change_taken_as_resolved": "0.65 eV"}}, "failed": {"barrier for electrons": "an error in a change of 1.63 eV, against a bar of 0.50 and 1.60 for predicting no change"}}, "known_limit": "Against 12 measured cases on GaN and SiC, ten of this method's conduction edges were within about 0.8 eV, as often high as low. MgO's was about 3 eV too low, and that of an oxide of Al and Ti 1.5 eV too high. So a change in the barrier for electrons between insulators was no better than predicting none.", "caveats": ["By our own rule, a cell is partly crystallised if its cations' strongest Bragg peak is over half a perfect crystal's. Glassy ones have 0.15 to 0.4 of it, and some lie between.", "The hybrid's gaps of these glasses can miss those of real films by about 2 eV either way. Silica's is 9.9 eV against a measured 8.9 (Afanas'ev and Stesmans, 2000), and MgO's barriers on GaN are 2.3 eV for holes and 0.1 for electrons, against a measured 1.2 and 2.8 (Supardan and colleagues, 2019)."], "against_photoemission": "This very pair wasn't compared. In the check's MgO on GaN, the insulator's conduction edge over the channel's valence edge is 2.91 eV below one group's measured value, and the barrier for holes is 1.12 eV above one group's measured value. Nitrogen moves the valence edge, and this design may miss by another amount.", "percent_of_stacks_with_a_gap": 40.0, "channel_gap_ev": 3.154, "values": {"electron_barrier_ev": null, "hole_barrier_ev": null, "insulator_gap_ev": 2.396, "density_g_cm3": 3.678, "optical_permittivity": 4.019}, "standard_errors_of_sampling": {"electron_barrier_ev": null, "hole_barrier_ev": 0.127, "insulator_gap_ev": 0.189, "density_g_cm3": 0.041, "optical_permittivity": 0.058}, "tests_of_the_structures": {"stacks": {"calculated": 10, "passed": 10}, "cells_of_the_glass": {"calculated": 5, "passed": 4, "with_too_small_a_gap": 1}}, "definitions": "The barrier for holes is the channel's valence edge less the insulator's, and that for electrons is the insulator's conduction edge less the channel's. By our own rule, the glass's valence edge passes over one filled level for every 20 anions, which in oxides usually puts it 0.2 to 0.7 eV under the highest, and with nitrogen can put it further. Its conduction edge passes over up to as many empty levels that are spread over fewer than ten atoms.", "notes_on_the_results": {"why_null": "On GaN, this method put the conduction edge about 3 eV too low for MgO, and 1.5 eV too high for an oxide of Al and Ti, so it gives no barrier for electrons for insulators like those. Most of this design's stacks have no gap, so charge can cross their interfaces and pin the line-up. The mean barriers are left null, as are those of each stack with no gap."}, "run_times": ["r²SCAN and HSE06 on the channel's crystal in our DFT code (4 atoms): 11 s on 16 vCPUs (Intel Xeon).", "melt, quench and vibrations of the glass with PET-MAD, 6 runs (116 atoms): 2,055 to 2,595 s each on 4 vCPUs (AMD EPYC).", "r²SCAN relaxation of the glass in our DFT code, 6 runs (116 atoms): 196 to 505 s each on 16 vCPUs (AMD EPYC, Intel Xeon).", "levels of the glass in our DFT code, once with HSE06 and twice with dielectric-dependent PBE0, 5 runs (116 atoms): 352 to 1,604 s each on 16 vCPUs (AMD EPYC, Intel Xeon).", "melt and quench of the insulator on the channel with PET-MAD, 10 runs (303 atoms): 872 to 2,038 s each on 16 vCPUs (AMD EPYC, Intel Xeon).", "r²SCAN relaxation of the stack in our DFT code, 10 runs (393 atoms): 488 to 1,512 s each on 16 vCPUs (AMD EPYC, Intel Xeon).", "r²SCAN bands of the glass on 2×2×2 k-points in our DFT code (116 atoms): 35 s on 16 vCPUs (AMD EPYC)."]}